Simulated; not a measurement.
{"formula": "LiBaB9O15", "space_group": "R-3c", "property": "relaxed structure and ground state", "method": {"name": "AM05", "program": "VASP 6.6.1", "in_general": "The crystal is relaxed with density functional theory in VASP, a plane-wave PAW code, using AM05, a GGA functional, with spin. DFT starts from a learned potential's guess (PET-MAD or PET-OMat) where that lies near the starting structure, and from the starting structure too where the guess goes far. A few collinear magnetic orders are tried wherever a moment survives, and the relaxation keeps the starting symmetry unless such an order lowers it. All this is at 0 K, for perfectly ordered crystals, without zero-point energy, spin–orbit coupling, a Hubbard U or long-range dispersion forces. VASP gives the energies, forces and stresses, and our own optimiser moves the atoms and the cell, with the stress corrected for the finite cutoff."}, "values": {"volume_Å3_per_atom": 11.72, "density_g_per_cm3": 2.62, "band_gap_eV": 5.88, "least_direct_gap_eV": 5.88, "magnetic_order": "none"}, "structure": {"cell": {"a": 11.074, "c": 17.218}, "sites": [["Li", "6a", 0, 0, 0.25], ["Ba", "6b", 0, 0, 0], ["B", "18e", 0.4323, 0, 0.25], ["B", "36f", 0.0662, 0.2713, 0.1897], ["O", "18e", 0.1743, 0, 0.25], ["O", "36f", 0.0154, 0.2657, 0.9708], ["O", "36f", 0.1034, 0.5493, 0.7948]], "relaxed_in": "AM05", "starting_structure": "a measured one from the Crystallography Open Database", "before_relaxation": {"space_group": "R-3c", "cell": {"a": 10.964, "c": 17.033}, "sites": [["Li", "6a", 0, 0, 0.25], ["Ba", "6b", 0, 0, 0], ["B", "18e", 0.4306, 0, 0.25], ["B", "36f", 0.0646, 0.268, 0.1887], ["O", "18e", 0.1716, 0, 0.25], ["O", "36f", 0.016, 0.2688, 0.9725], ["O", "36f", 0.1067, 0.5514, 0.7933]]}}, "measured": ["The calculation began from the structure of COD 4336051 (Wu et al., Inorganic Chemistry, 2013, doi:10.1021/ic4015465)."], "notes_on_the_results": {"notes": ["Relaxed LiBaB₉O₁₅: space group R-3c, 52 atoms in the primitive cell, 11.72 Å³ per atom, 2.62 g/cm³", "Neighbours: Li has 3 O at 1.93 Å [LiO₃ trigonal plane]. Ba has 12 O (6 at 2.90 and 6 at 3.12 Å). B1 has 4 O (2 at 1.47 and 2 at 1.48 Å). B2 has 3 O (1 at 1.35, 1 at 1.36 and 1 at 1.41 Å). O1 has 2 B at 1.41 Å (120° apart) and 1 Li at 1.93 Å. O2 and O3 have 2 B at 1.35 to 1.48 Å (120 to 122° apart) and 1 Ba at 2.90 to 3.12 Å.", "Elemental O couldn't be calculated in AM05, so there is no formation energy.", "Magnetism: no moments survive from a start with parallel spins.", "Band gap (AM05): 5.88 eV, direct, at Γ."]}, "run_times": {"this_calculation": ["The learned potential PET-MAD, first guess at the structure, which DFT may not use (52 atoms): 15 s on 4 vCPUs (AMD EPYC).", "VASP, AM05 single point, 2 runs (52 atoms): 2.9 min (3×3×3 k-mesh, spin-polarised, light settings) and 3.7 min (50 k-points) on 32 vCPUs.", "The learned potential PET-OMat, finite-difference Hessian to precondition DFT's relaxation (52 atoms): 12 s on 4 vCPUs (AMD EPYC).", "VASP, AM05 relaxation (52 atoms, 3×3×3 k-mesh, 4 steps): 5.3 min on 32 vCPUs (Intel Xeon).", "VASP, AM05 single point with band energies (52 atoms, 3×3×3 k-mesh, bands at 30 k-points): 6.4 min on 32 vCPUs (AMD EPYC).", "Together these used 9.7 vCPU-hours."]}}